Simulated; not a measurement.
{"formula": "Cu8ZnGe2", "space_group": "Immm", "property": "orbital make-up of the electronic states", "method": {"name": "r²SCAN, with Löwdin's projections of the states", "program": "our DFT code", "known_error": "In our tests on 61 crystals, our DFT code and VASP agreed within 0.05 eV on a centre and 1 point on a share nine times in ten, but another choice of orbitals often changes a share by 10 to 60% of itself, and typically moves a centre by 0.1 eV, or by 0.3 for an early metal's d and 0.7 for a metal's p."}, "notes": ["Our DFT code projects the states on free atoms' orbitals, made orthogonal by Löwdin's method, and our own script averages over energy, so counts and shares are approximate.", "A shell's centre is the mean energy of the middle 80% of its filled states, over all its element's atoms, and its marks are the means around their 10% and 90% points. Its count includes its share of the bonds, so a formally empty shell has one too.", "In our tests against measurement (in arXiv:1505.05245 and arXiv:2007.11150), r²SCAN put the d states of Zn and Cd 1.6 to 3.2 eV too high.", "Energies are from the Fermi level, and states are counted down to −12 eV, or −17 for Zn 3d, Ge 4s and Ge 4p. A shell may have gaps between its marks, so its centre is a mean and needn't be a level. Weight in a distant band can pull a mark far out, and the centre too.", "Densities of states are of both spins, and are converged to about 5%, except beside narrow peaks and in dips. Those at the Fermi level are averaged over about 0.1 eV, so beside a steep edge they take in its tail.", "The rest of the states lies in shells that aren't named, such as most elements' outer s, or in no orbital, as between the atoms. Most metals' empty p shells aren't projected on, so their neighbours' counts and shares take in part of that weight."], "structure": {"cell": {"a": 3.842, "b": 6.493, "c": 11.292}, "sites": [["Cu", "4g", 0, 0.2768, 0], ["Cu", "4i", 0, 0, 0.1588], ["Cu", "8l", 0, 0.2322, 0.3416], ["Zn", "2b", 0, 0.5, 0.5], ["Ge", "4j", 0.5, 0, 0.3233]], "relaxed_in": "r²SCAN", "starting_structure": "a calculated one from the Alexandria database"}, "values": {"filled_shells": {"Cu 3d": {"electrons_per_atom": 9.8, "centre_eV": -3.35, "lower_mark_eV": -4.7, "upper_mark_eV": -2.3}, "Zn 3d": {"electrons_per_atom": 10.0, "centre_eV": -7.65, "lower_mark_eV": -7.8, "upper_mark_eV": -7.0}, "Ge 4s": {"electrons_per_atom": 1.6, "centre_eV": -9.35, "lower_mark_eV": -11.5, "upper_mark_eV": -2.1}, "Ge 4p": {"electrons_per_atom": 3.6, "centre_eV": -4.15, "lower_mark_eV": -7.0, "upper_mark_eV": -0.7}}, "states_at_the_fermi_level_per_eV_per_atom": 0.29, "mean_states_per_eV_per_atom_in_ranges_from_the_fermi_level": {"−1.5 to 0 eV": 0.37, "−0.3 to 0 eV": 0.29, "0 to 0.3 eV": 0.29, "0 to 1.5 eV": 0.23}, "shares_at_the_fermi_level_percent": {"Ge 4p": 31, "Cu 3d": 27, "Ge 4s": 4, "the rest": 38}, "states_at_the_fermi_level_per_eV_per_atom_of_its_element": {"Cu 3d": 0.1, "Zn 3d": 0.006, "Ge 4s": 0.064, "Ge 4p": 0.49}}, "ground_state": {"method": "r²SCAN", "program": "our DFT code", "energy_above_hull_meV_per_atom": 61, "magnetic_order": "none"}, "notes_on_the_results": {"notes": ["Within 1.5 eV of the Fermi level the density of states, per eV and atom and averaged over about 0.1 eV, is highest (0.47) at −1.45 eV. Within 1.5 eV of the Fermi level it is lowest (0.19) at +1.10 eV."]}, "run_times": {"this_property": ["Our DFT code, r²SCAN single point with density of states (11 atoms, 10×10×10 k-mesh, 18×18×18 k-mesh for the density of states): 1.8 min on 16 vCPUs (Intel Xeon)."]}}